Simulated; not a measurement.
{"material": "amorphous SiO₂/largely crystalline HfO₂ with an oxide layer of 50% Tl and 50% Y", "family": "dipole layers between amorphous silica and largely crystalline hafnia", "design": {"dopant": "Y", "codopant": "Tl", "share": 50}, "added_cations_1e14_per_cm2": {"Tl": 3.63, "Y": 3.63}, "method": "Learned potentials made this structure. NEP89 quenched the two films, and PET-MAD relaxed them, and then, with every mass set to 25 u, melted the middle of the stack at 5000 K, held it at 3200 K for 4.5 ps, cooled it to 1400 K in 9 ps and then to 100 K, and relaxed it. r²SCAN at 500 eV (PAW, Γ point, dipole correction) then relaxed it for up to 12 steps, towards 0.12 eV/Å. Atoms tagged 0 stayed where the potentials put them, and those tagged 2 moved as one body. The undoped stacks' and crystalline oxides' values were calculated beforehand in the DFT code, with the same PAW files. A threshold shift is the vacuum step of a blank, which is the same stack with a layer of HfO₂, less this stack's.", "check_against_measurements": "This method missed its check: for six elements, differences between mean shifts were 0.32 V off, where 0.25 was allowed and predicting no change gives 0.44. That supports a large change's direction, and not its size. The other quantities are unchecked. No measured shift was compared for Tl. Measured with Y alone, in other stacks: −0.14 V for 0.1 nm of its oxide, and −0.22 V for 0.7 nm (Zheng et al., IEEE Transactions on Electron Devices, 2022).", "limits": "There is no silicon channel, gate metal or fixed charge, and the layer was put at the interface by hand. The potentials have no explicit long-range electrostatics. PET-MAD's energies favour large dipoles more than r²SCAN's do, so it probably exaggerates differences between layers. The slab's free faces can set its gap. The melt's height is fixed by an assumed volume for each oxide, which the added thickness mostly repeats.", "note": "This is one small glass. Its step scatters from glass to glass by 0.6 to 1.2 V, depending on the layer, so only the mean of many is a prediction. A state's shares are as the DFT code divides it among the atoms, and another division would give other shares.", "zero_of_the_shifts": "The blank only adds HfO₂ to HfO₂, which should shift nothing, yet its vacuum step lies 0.26 ± 0.05 V from that of the stack with no layer, for an unknown cause. So the zero of these shifts is unsure by about that much, and those from the blank were mostly more negative than the measured ones.", "threshold_shift_of_all_cells_V": {"mean": -0.823, "standard_error": 0.08, "cells": 124, "mean_from_the_stack_with_no_layer": -0.56}, "r2SCAN": {"vacuum_step_hafnia_less_silica_eV": -2.024, "slab_gap_eV": 3.255, "highest_filled_state_shares": {"O": 0.58, "Si": 0.03, "Hf": 0.0, "Tl": 0.38, "Y": 0.01}, "lowest_empty_state_shares": {"O": 0.4, "Si": 0.0, "Hf": 0.59, "Tl": 0.01, "Y": 0.0}, "threshold_shift_V": 0.118, "largest_force_left_eV_per_angstrom": 0.166, "dopants": {"Tl": {"effective_coordination_number": 4.89, "oxygen_bond_angstrom": 2.782, "share_of_its_oxygens_on_Si": 0.7, "share_of_its_oxygens_on_Hf": 0.4}, "Y": {"effective_coordination_number": 5.01, "oxygen_bond_angstrom": 2.244, "share_of_its_oxygens_on_Si": 0.63, "share_of_its_oxygens_on_Hf": 0.42}}, "Si_O_Si_bridges": 43, "oxygens_on_one_Si": 11, "O_O_bonds": 0}, "structure_from_the_learned_potentials": {"cell_angstrom": [10.5, 10.5, 29.0], "elements": "O O O O O Si O Si O O O O Si O Si O Si O Si O O O O Si O Si Si Si O Si O O O Si O Si Si O Si Si O O Si O O Si O Si O O O O O O O Si Si O O O O Si O O O O O O Si O O Si O Hf O O O O Hf Hf O O Hf O O Hf O O Hf O Hf O O O O O Hf O Hf O O O O O O O Hf O O O Hf Hf Hf O O Hf O Hf Hf O O O Hf Hf Hf O O O O O O Hf Hf Hf O O Hf O O O O O O Hf O Tl O O Y Y Y Y Tl O Tl O O O O Tl", "tags": "0001011101010110011000000001011011100000001011011100110001011111101111011222212112112211212122221211222212212112211212122211112221121112111112121111111111111111", "positions_angstrom": [[1.98, 3.914, 7.814], [7.871, 2.614, 7.932], [5.545, 5.747, 6.436], [4.969, 7.583, 10.095], [4.013, 0.08, 5.856], [2.772, 9.852, 12.151], [3.646, 5.401, 10.212], [0.409, 5.31, 11.471], [9.98, 6.447, 5.054], [8.314, 6.939, 13.636], [4.756, 4.007, 8.203], [8.378, 10.191, 12.177], [0.583, 4.335, 8.543], [8.782, 0.761, 9.692], [8.239, 9.96, 10.535], [0.914, 9.46, 8.793], [7.845, 2.907, 6.317], [9.8, 6.422, 11.556], [2.039, 0.051, 9.415], [8.814, 4.104, 5.796], [8.344, 1.584, 5.481], [6.611, 7.559, 8.113], [1.002, 4.284, 5.4], [5.262, 9.753, 6.472], [1.362, 9.98, 6.28], [8.335, 0.04, 6.004], [10.143, 5.045, 5.894], [2.878, 4.97, 12.833], [5.351, 8.254, 5.848], [7.208, 5.858, 13.043], [1.723, 1.464, 10.27], [2.798, 0.661, 8.107], [0.062, 1.998, 18.31], [8.9, 3.322, 12.119], [3.089, 1.018, 12.386], [9.176, 7.733, 5.692], [5.084, 4.227, 6.634], [10.095, 8.07, 6.989], [2.203, 3.553, 6.226], [0.196, 9.522, 7.345], [6.27, 3.27, 6.066], [4.989, 9.603, 8.059], [2.865, 2.17, 11.243], [9.394, 0.018, 7.259], [8.402, 3.047, 10.596], [4.554, 4.135, 9.773], [2.123, 1.965, 5.921], [5.031, 6.181, 11.03], [1.612, 5.87, 12.386], [4.115, 2.652, 10.324], [6.756, 10.362, 6.343], [8.835, 9.25, 5.075], [10.427, 3.861, 12.053], [6.742, 9.589, 9.987], [10.26, 2.956, 8.716], [2.582, 0.539, 6.508], [6.294, 7.138, 6.565], [9.183, 8.688, 10.345], [7.734, 7.048, 5.885], [6.378, 5.348, 14.326], [3.397, 8.134, 15.501], [7.978, 7.778, 15.021], [6.398, 8.111, 15.135], [6.435, 6.688, 11.905], [2.874, 9.689, 10.497], [10.331, 5.324, 7.497], [5.886, 4.786, 10.473], [0.826, 5.075, 9.92], [8.837, 2.303, 9.221], [7.962, 4.517, 12.602], [3.7, 4.014, 5.818], [5.771, 8.604, 9.14], [7.206, 5.408, 18.857], [1.771, 7.396, 22.418], [5.269, 0.713, 23.946], [0.021, 1.026, 22.12], [5.268, 3.52, 23.884], [1.745, 4.726, 19.65], [8.772, 2.146, 22.413], [5.193, 1.342, 18.167], [1.845, 0.208, 16.583], [1.769, 0.713, 23.941], [3.381, 3.72, 19.839], [6.389, 0.634, 14.088], [5.272, 8.773, 23.892], [5.272, 7.397, 22.423], [5.325, 7.995, 20.253], [1.556, 9.791, 19.071], [3.522, 10.062, 23.518], [1.782, 7.675, 20.395], [0.023, 10.064, 23.516], [8.549, 6.805, 16.207], [3.52, 1.027, 22.126], [8.771, 5.96, 23.943], [5.266, 5.959, 23.946], [7.025, 8.805, 21.941], [1.968, 1.122, 18.302], [0.021, 6.279, 22.124], [8.558, 1.226, 18.183], [3.851, 0.143, 19.093], [1.769, 5.96, 23.939], [3.52, 6.28, 22.123], [1.767, 3.52, 23.879], [7.02, 6.281, 22.131], [4.864, 0.755, 16.395], [3.514, 3.55, 21.929], [0.018, 4.809, 23.508], [5.264, 2.419, 20.238], [0.02, 8.8, 21.938], [9.724, 4.828, 18.522], [0.124, 3.55, 19.714], [3.517, 4.81, 23.51], [5.27, 2.145, 22.417], [8.657, 2.613, 20.159], [3.001, 4.789, 14.423], [7.022, 10.063, 23.522], [6.94, 2.608, 18.09], [1.77, 2.145, 22.41], [7.214, 8.987, 19.778], [1.774, 8.771, 23.887], [8.769, 3.521, 23.882], [0.016, 3.551, 21.925], [5.379, 6.496, 18.467], [8.239, 0.502, 14.177], [0.065, 8.661, 19.795], [6.739, 0.153, 18.809], [7.019, 3.554, 21.931], [7.021, 1.031, 22.132], [8.772, 8.772, 23.895], [7.016, 7.829, 18.215], [8.57, 0.992, 16.252], [7.019, 4.81, 23.515], [6.842, 3.705, 19.801], [3.404, 8.836, 19.844], [8.784, 7.558, 20.208], [8.776, 0.714, 23.943], [8.804, 6.541, 18.161], [1.812, 2.206, 20.276], [4.943, 4.984, 19.774], [8.923, 9.086, 14.682], [2.604, 3.489, 12.166], [3.529, 8.803, 21.936], [0.029, 7.697, 18.051], [8.772, 7.399, 22.423], [8.899, 2.186, 13.27], [8.147, 4.092, 15.651], [3.442, 2.588, 18.134], [3.609, 7.719, 18.248], [9.879, 8.403, 12.393], [1.94, 8.555, 16.884], [4.523, 6.335, 14.941], [4.893, 9.681, 14.802], [1.285, 1.861, 14.424], [4.218, 5.884, 12.521], [4.997, 2.782, 14.666], [4.999, 5.573, 16.87], [9.093, 10.059, 19.354], [3.957, 9.17, 12.948], [1.263, 9.519, 12.635], [8.363, 6.215, 9.538]]}, "structure_after_r2SCAN": {"cell_angstrom": [10.5, 10.5, 29.0], "elements": "O O O O O Si O Si O O O O Si O Si O Si O Si O O O O Si O Si Si Si O Si O O O Si O Si Si O Si Si O O Si O O Si O Si O O O O O O O Si Si O O O O Si O O O O O O Si O O Si O Hf O O O O Hf Hf O O Hf O O Hf O O Hf O Hf O O O O O Hf O Hf O O O O O O O Hf O O O Hf Hf Hf O O Hf O Hf Hf O O O Hf Hf Hf O O O O O O Hf Hf Hf O O Hf O O O O O O Hf O Tl O O Y Y Y Y Tl O Tl O O O O Tl", "tags": "0001011101010110011000000001011011100000001011011100110001011111101111011222212112112211212122221211222212212112211212122211112221121112111112121111111111111111", "positions_angstrom": [[1.98, 3.914, 7.814], [7.871, 2.614, 7.932], [5.545, 5.747, 6.436], [4.852, 7.517, 9.953], [4.013, 0.08, 5.856], [2.877, 9.661, 12.033], [3.624, 5.251, 10.245], [0.453, 5.466, 11.434], [9.98, 6.447, 5.054], [8.21, 7.343, 13.481], [4.756, 4.007, 8.203], [8.262, 10.342, 12.145], [0.583, 4.335, 8.543], [8.638, 0.881, 9.718], [8.121, 10.065, 10.526], [0.914, 9.46, 8.793], [7.845, 2.907, 6.317], [9.902, 6.619, 11.6], [2.07, 0.017, 9.408], [8.814, 4.104, 5.796], [8.344, 1.584, 5.481], [6.611, 7.559, 8.113], [1.002, 4.284, 5.4], [5.262, 9.753, 6.472], [1.362, 9.98, 6.28], [8.335, 0.04, 6.004], [10.143, 5.045, 5.894], [2.993, 4.976, 12.674], [5.351, 8.254, 5.848], [7.187, 6.156, 12.942], [1.805, 1.377, 10.373], [2.798, 0.661, 8.107], [-0.37, 2.673, 18.083], [8.886, 3.564, 12.117], [3.312, 0.808, 12.39], [9.176, 7.733, 5.692], [5.084, 4.227, 6.634], [10.095, 8.07, 6.989], [2.203, 3.553, 6.226], [0.196, 9.522, 7.345], [6.27, 3.27, 6.066], [4.989, 9.603, 8.059], [2.988, 2.037, 11.329], [9.394, 0.018, 7.259], [8.445, 3.257, 10.587], [4.587, 4.04, 9.775], [2.123, 1.965, 5.921], [5.067, 6.157, 10.895], [1.767, 5.907, 12.222], [4.202, 2.562, 10.374], [6.756, 10.362, 6.343], [8.835, 9.25, 5.075], [10.43, 4.076, 12.121], [6.644, 9.569, 10.024], [10.26, 2.956, 8.716], [2.582, 0.539, 6.508], [6.294, 7.138, 6.565], [9.132, 8.844, 10.31], [7.734, 7.048, 5.885], [6.285, 5.886, 14.247], [3.149, 8.806, 15.323], [7.759, 8.221, 14.824], [6.219, 8.707, 14.808], [6.48, 6.789, 11.653], [2.986, 9.61, 10.387], [10.331, 5.324, 7.497], [5.917, 4.758, 10.404], [0.791, 5.13, 9.894], [8.809, 2.402, 9.242], [7.959, 4.757, 12.681], [3.7, 4.014, 5.818], [5.731, 8.585, 9.117], [6.776, 6.144, 18.734], [1.332, 8.142, 22.186], [4.829, 1.459, 23.714], [-0.419, 1.773, 21.887], [4.828, 4.266, 23.652], [1.306, 5.385, 19.354], [8.332, 2.892, 22.181], [4.769, 2.016, 17.882], [1.482, 0.849, 16.389], [1.329, 1.46, 23.709], [2.945, 4.39, 19.581], [6.255, 1.051, 13.823], [4.833, 9.52, 23.66], [4.832, 8.143, 22.19], [4.898, 8.707, 20.024], [1.131, 10.511, 18.912], [3.082, 10.808, 23.285], [1.349, 8.375, 20.172], [-0.417, 10.81, 23.283], [8.166, 7.242, 16.059], [3.081, 1.774, 21.894], [8.332, 6.707, 23.711], [4.827, 6.706, 23.714], [6.585, 9.552, 21.709], [1.541, 1.786, 18.075], [-0.419, 7.026, 21.892], [8.132, 1.866, 17.995], [3.433, 0.82, 18.817], [1.33, 6.706, 23.707], [3.081, 7.027, 21.891], [1.328, 4.267, 23.646], [6.581, 7.027, 21.898], [4.571, 1.359, 16.115], [3.075, 4.296, 21.696], [-0.421, 5.556, 23.276], [4.819, 3.128, 20.012], [-0.419, 9.547, 21.706], [9.264, 5.473, 18.309], [-0.309, 4.211, 19.485], [3.077, 5.556, 23.278], [4.83, 2.892, 22.185], [8.217, 3.304, 19.957], [3.016, 5.02, 14.296], [6.582, 10.81, 23.29], [6.519, 3.296, 17.838], [1.33, 2.891, 22.178], [6.778, 9.682, 19.545], [1.334, 9.518, 23.655], [8.33, 4.268, 23.65], [-0.424, 4.298, 21.693], [4.959, 7.221, 18.179], [8.083, 0.805, 14.076], [-0.354, 9.356, 19.559], [6.297, 0.864, 18.629], [6.579, 4.301, 21.699], [6.581, 1.777, 21.9], [8.333, 9.519, 23.663], [6.62, 8.548, 17.966], [8.195, 1.42, 16.121], [6.579, 5.557, 23.282], [6.399, 4.391, 19.555], [2.97, 9.534, 19.606], [8.357, 8.264, 20.001], [8.336, 1.46, 23.711], [8.392, 7.213, 18.012], [1.384, 2.898, 20.054], [4.474, 5.658, 19.418], [8.849, 9.437, 14.639], [2.711, 3.375, 12.267], [3.09, 9.55, 21.704], [-0.397, 8.379, 17.842], [8.332, 8.146, 22.191], [8.88, 2.4, 13.223], [8.036, 4.615, 15.647], [3.017, 3.253, 17.864], [3.167, 8.39, 18.042], [9.853, 8.63, 12.34], [1.594, 9.202, 16.584], [4.346, 7.035, 14.507], [4.631, 10.294, 14.488], [1.142, 3.396, 14.81], [4.336, 5.886, 12.408], [5.22, 3.333, 14.42], [4.686, 6.408, 16.532], [8.654, 10.749, 19.168], [4.032, 8.872, 12.803], [1.37, 9.39, 12.503], [8.492, 6.423, 9.488]]}, "run_times": ["melt and quench of 2 cells with the learned potential PET-MAD, 64 runs (160 atoms): 2,143 to 5,660 s each on 4 vCPUs (AMD EPYC, Intel Xeon).", "r²SCAN relaxation, 124 runs (160 atoms): 97 to 1,588 s each on 16 vCPUs (AMD EPYC, Intel Xeon).", "HSE06 single point, 4 runs (160 atoms): 531 to 1,010 s each on 16 vCPUs (AMD EPYC, Intel Xeon)."]}